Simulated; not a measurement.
{"formula": "Pd2PtAu9", "space_group": "P4/mmm", "property": "Mössbauer parameters", "of": {"nucleus": "197Au"}, "method": {"name": "r²SCAN", "program": "dft", "known_error": "Those of linear gold(I) were 11 to 38% too small, and those of square-planar gold(III) up to 1.9 mm/s off, most of all where the measured one is near zero."}, "notes": ["Spin–orbit coupling is left out, which can move the gradients at and beside Pt and Au. In our tests it moved some heavy elements' by next to nothing, and Bi's in Bi₂Se₃ by over half."], "caution": "Some of these results are doubtful; see the notes after them.", "structure": {"cell": {"a": 4.069, "c": 12.221}, "sites": [["Pd", "2g", 0, 0, 0.3333], ["Pt", "1a", 0, 0, 0], ["Au", "1c", 0.5, 0.5, 0], ["Au", "2e", 0, 0.5, 0.5], ["Au", "2h", 0.5, 0.5, 0.3339], ["Au", "4i", 0, 0.5, 0.1673]], "relaxed_in": "r²SCAN", "starting_structure": "a calculated one from the Alexandria database"}, "values": {"sites": {"Au1": {"isomer_shift_mm_per_s": null, "quadrupole_splitting_mm_per_s": 0.71, "Vzz_1e21_V_per_m2": 6.65, "asymmetry": 0, "Vzz_axis": "along c"}, "Au2": {"isomer_shift_mm_per_s": null, "quadrupole_splitting_mm_per_s": 0.32, "Vzz_1e21_V_per_m2": 3.02, "asymmetry": 0.02, "Vzz_axis": "at right angles to c"}, "Au3": {"isomer_shift_mm_per_s": null, "quadrupole_splitting_mm_per_s": 0.35, "Vzz_1e21_V_per_m2": 3.3, "asymmetry": 0, "Vzz_axis": "along c"}, "Au4": {"isomer_shift_mm_per_s": null, "quadrupole_splitting_mm_per_s": 0.53, "Vzz_1e21_V_per_m2": 4.96, "asymmetry": 0.1, "Vzz_axis": "at right angles to c"}}}, "ground_state": {"method": "r²SCAN", "program": "dft", "energy_above_hull_meV_per_atom": 16, "magnetic_order": "none"}, "notes_on_the_results": {"notes": ["The parameters are for atoms at rest. Velocities are for the γ ray of 77.3 keV. The splitting has the sign of eQVzz, for the ground level's tabulated quadrupole moment Q of +547 mb (Stone, IAEA, INDC(NDS)-0833, 2021). A site's number counts its element's sites in the structure's order.", "At Au1 the isomer shift comes out as −0.75 mm/s.", "At Au2 the isomer shift comes out as −0.35 mm/s.", "At Au3 the isomer shift comes out as −0.39 mm/s.", "At Au3, a coarser mesh of k-points changes the quadrupole splitting by 0.02 mm/s.", "At Au4 the isomer shift comes out as −0.59 mm/s.", "By Löwdin's projections in the DFT code, Au1's d orbitals hold 9.74 electrons, and dxy + dx²−y² − (dxz + dyz)/2 − dz² is −0.01, with z along the axis of Vzz; Au3's d orbitals hold 9.76 electrons, and dxy + dx²−y² − (dxz + dyz)/2 − dz² is +0.01, with z along the axis of Vzz; Au4's d orbitals hold 9.75 electrons, and dxy + dx²−y² − (dxz + dyz)/2 − dz² is 0.00, with z along the axis of Vzz. These counts move charge from anions to cations, so they compare only between sites with like neighbours, and to about 0.03 electron. A positive imbalance makes Vzz more positive, but uneven p orbitals, which aren't counted, often outweigh it.", "The isomer shift is against a source in Pt, from the density at the nucleus by a straight line that is fitted to the measured shifts of 12 sites. It misses those by nearly a fifth of their range, so the shift isn't given as a value."]}, "run_times": {"this_property": ["r²SCAN single point with electric field gradients (12 atoms, 968 k-points): 47 s on 4 vCPUs (Intel Xeon).", "r²SCAN single point with electric field gradients on a coarser k-mesh as a check (12 atoms, 432 k-points): 99 s on 4 vCPUs (Intel Xeon).", "r²SCAN single point (12 atoms, 432 k-points): 48 s on 4 vCPUs (Intel Xeon).", "Together these used 13 vCPU-minutes."]}}